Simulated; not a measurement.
{"formula": "Ti10Sn3Bi3", "space_group": "P-62m", "property": "Mössbauer parameters", "of": {"nucleus": "119Sn"}, "method": {"name": "r²SCAN", "program": "dft", "known_error": "In our tests its isomer shifts missed 27 measured ones by 0.12 mm/s on average, and its splittings were typically a quarter off, and too large for tin(II)."}, "notes": ["The parameters are for atoms at rest. Velocities are for the γ ray of 23.87 keV. The splitting has the sign of eQVzz, for the excited level's tabulated quadrupole moment Q of −132 mb (Stone, IAEA, INDC(NDS)-0833, 2021).", "The hyperfine field rests on the calculated magnetic order, leaves out its orbital and dipolar parts, and isn't given as a value. At Sb in Pd₂MnSb it was 15% too large (Phys. Rev. C 13, OSTI 7362589).", "The isomer shift is against CaSnO₃ or SnO₂, from the density at the nucleus by a straight line that is fitted to the measured shifts of 27 sites. How well it ranks similar crystals hasn't been tested.", "Spin–orbit coupling is left out, which can move the gradients at and beside Sn and Bi. In our tests it moved some heavy elements' by next to nothing, and Bi's in Bi₂Se₃ by over half.", "The gradients are those of the magnetic state, whose order, uneven filling of the orbitals or slight distortion can give a site a gradient or an asymmetry that the structure's symmetry forbids."], "caution": "The crystal's structure or ground state is in some doubt; see the notes after the results.", "structure": {"cell": {"a": 8.146, "c": 5.475}, "sites": [["Ti", "3f", 0.2602, 0, 0], ["Ti", "3g", 0.7846, 0, 0.5], ["Ti", "4h", "1/3", "2/3", 0.2403], ["Sn", "3f", 0.6212, 0, 0], ["Bi", "3g", 0.4014, 0, 0.5]], "relaxed_in": "r²SCAN", "starting_structure": "a calculated one from the Alexandria database"}, "values": {"sites": {"Sn": {"isomer_shift_mm_per_s": 1.71, "quadrupole_splitting_mm_per_s": -1.23, "Vzz_1e21_V_per_m2": 13.7, "asymmetry": 0.71, "Vzz_axis": "along c", "contact_hyperfine_field_T": null}}}, "ground_state": {"method": "r²SCAN", "program": "dft", "energy_above_hull_meV_per_atom": 53, "magnetic_order": "ferromagnetic", "kind_of_order_is_decided_in_this_method": false}, "notes_on_the_results": {"notes": ["At Sn the calculation gives a contact hyperfine field of −7.6 T, counted as positive along the crystal's net spin moment.", "By Löwdin's projections, Sn's valence shell holds 1.40 s and 3.34 p electrons, of which the p orbital along the axis of Vzz holds 1.03 electrons, and the two across it 1.15 each on average. These counts move charge from anions to cations, so they compare only between sites with like neighbours, and to about 0.03 electron. In our tests an imbalance of under 0.2 electron followed the gradient poorly. In a few test crystals an s electron was worth about +3.6 mm/s of shift, and a p electron −0.4.", "The remaining notes are on the crystal's structure and ground state.", "The magnetic order is undecided, since the lowest states are too close to rank with confidence. DFT often gives a metal weak moments that the real one lacks, so this one's may not be real."]}, "run_times": {"this_property": ["r²SCAN single point with electric field gradients, 2 runs (16 atoms, spin-polarised): 56 s (324 k-points) and 77 s (768 k-points) on 16 vCPUs (AMD EPYC).", "r²SCAN single point (16 atoms, 360 k-points, spin-polarised): 71 s on 16 vCPUs (AMD EPYC).", "Together these used 54 vCPU-minutes."]}}